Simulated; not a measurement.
{"formula": "Ti2Cr3Mn", "space_group": "R-3m", "property": "electric field gradients and quadrupole couplings", "method": {"name": "r²SCAN", "program": "dft", "known_error": "In our tests on 74 crystals, none a known magnet or with a U, 83 quadrupole couplings lay typically 10% from the measured ones, but small ones can be far off, and in four salts with nearly degenerate d orbitals Fe's Mössbauer splittings were mostly 1.6 to 3 times too large."}, "notes": ["The gradients are for atoms at rest. Vzz is the tensor's principal value of largest size. A coupling is the size of eQVzz/h, for the isotope's tabulated quadrupole moment Q (Stone, IAEA, INDC(NDS)-0833, 2021).", "The gradients are those of the magnetic state, whose order, uneven filling of the orbitals or slight distortion can give a site a gradient or an asymmetry that the structure's symmetry forbids. Where it makes a site's atoms differ, the largest is given. An NQR line leaves out the hyperfine field of that order, which would split it.", "The remaining notes are on the crystal's structure and ground state.", "r²SCAN puts the magnetic metals Cr, Fe and Co too low in energy beside many of their compounds, so one that has been made can seem unstable, most of all where that element is among its competing phases.", "r²SCAN can give a metal moments that are too large, or that the real one lacks, and can choose the wrong order."], "caution": "Some of these results are doubtful; see the notes after them.", "structure": {"cell": {"a": 4.79, "c": 11.896}, "sites": [["Ti", "6c", 0, 0, 0.3748], ["Cr", "9d", 0.5, 0, 0.5], ["Mn", "3a", 0, 0, 0]], "relaxed_in": "r²SCAN", "starting_structure": "a calculated one from the Alexandria database"}, "values": {"sites": {"Ti": {"Vzz_1e21_V_per_m2": -0.54, "asymmetry": 0.0, "isotope": "49Ti", "quadrupole_coupling_size_MHz": 3.24, "highest_NQR_line_MHz": 0.694}, "Cr": {"Vzz_1e21_V_per_m2": -1.06, "asymmetry": 0.36, "isotope": "53Cr", "quadrupole_coupling_size_MHz": 3.85, "highest_NQR_line_MHz": 1.97}, "Mn": {"Vzz_1e21_V_per_m2": -1.86, "asymmetry": 0.0, "Vzz_axis": "along c", "isotope": "55Mn", "quadrupole_coupling_size_MHz": 14.9, "highest_NQR_line_MHz": 4.46}}}, "ground_state": {"method": "r²SCAN", "program": "dft", "energy_above_hull_meV_per_atom": 86, "magnetic_order": "antiferromagnetic"}, "notes_on_the_results": {"notes": ["By Löwdin's projections, Mn's d orbitals hold 5.86 electrons, and dxy + dx²−y² − (dxz + dyz)/2 − dz² is −0.03, with z along the axis of Vzz. These counts move charge from anions to cations, so they compare only between sites with like neighbours, and to about 0.03 electron. A positive imbalance makes Vzz more positive, but uneven p orbitals, which aren't counted, often outweigh it.", "At Ti and Cr, a coarser mesh of k-points may change the gradient by up to a quarter, or by 0.04 × 10²¹ V/m² where it is small."]}, "run_times": {"this_property": ["r²SCAN single point with electric field gradients, 2 runs (12 atoms, spin-polarised): 26 s (784 k-points) and 33 s (1,323 k-points) on 16 vCPUs (AMD EPYC).", "r²SCAN single point (12 atoms, 784 k-points, spin-polarised): 30 s on 16 vCPUs (AMD EPYC).", "Together these used 24 vCPU-minutes."]}}